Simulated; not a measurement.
{"formula": "Mn3Al2Si3O12", "space_group": "Ia-3d", "property": "a first look at the mean thermal expansion and, from orthorhombic up, each axis's", "method": {"name": "quasi-harmonic phonons in a learned potential, starting from the crystal as relaxed in r²SCAN+U (U = 1.7 eV on Mn)", "program": "the learned potential PET-OMat", "settings": {"potential": "PET-OMat"}, "run_in": "PET-OMat", "by_quantity": ["bulk modulus: PET-OMat, Reuss's bound at 300 K, on a structure that the potential relaxed and DFT didn't", "Grüneisen parameter, linear thermal expansion: PET-OMat, quasi-harmonic to first order, on a structure that the potential relaxed and DFT didn't, at 300 K", "heat capacity: PET-OMat, quasi-harmonic to first order, at constant pressure, on a structure that the potential relaxed and DFT didn't, at 300 K", "mean linear thermal expansion: PET-OMat, quasi-harmonic to first order, on a structure that the potential relaxed and DFT didn't"], "in_general": "The potential, not DFT, relaxes the crystal, whose phonons are calculated with it pulled and pushed. Grüneisen's relation gives the expansion, at the volume of 0 K. A potential's phonons can change erratically with strain. Which axis expands most is often wrong. The potential gives the forces and stresses. Our own scripts relax the crystal and take its compliance and force constants by finite differences, phonopy interpolates those, and the scripts sum over the modes.", "caveats": ["This first-order formula was chosen here over the full quasi-harmonic one because it matched measured expansions better, and this crystal may have been among those compared."]}, "structure": {"cell": {"a": 11.623}, "sites": [["Mn", "24c", 0.125, 0, 0.25], ["Al", "16a", 0, 0, 0], ["Si", "24d", 0.375, 0, 0.25], ["O", "96h", 0.0352, 0.0475, 0.6522]], "relaxed_in": "r²SCAN+U (U = 1.7 eV on Mn)", "starting_structure": "a measured one from the Crystallography Open Database"}, "values": {"mean_linear_thermal_expansion_at_300_K_by_a_learned_potential_in_10⁻⁶/K": 8.7, "mean_linear_thermal_expansion_from_300_to_1000_K_by_a_learned_potential_in_10⁻⁶/K": 10.3, "mean_Grüneisen_parameter_at_300_K_by_a_learned_potential": 1.43, "thermal_pressure_coefficient_at_300_K_by_a_learned_potential_in_MPa/K": 4.03, "Reuss_bulk_modulus_at_300_K_by_a_learned_potential_in_GPa": "152.2 (and 160.3 at 0 K without vibrations)", "heat_capacity_at_constant_pressure_at_300_K_by_a_learned_potential_in_J/(K·mol_of_atoms)": 17.5, "thermal_expansion_along_a_at_300_K_by_a_learned_potential_in_10⁻⁶/K": 8.7, "thermal_expansion_along_b_at_300_K_by_a_learned_potential_in_10⁻⁶/K": 8.7, "thermal_expansion_along_c_at_300_K_by_a_learned_potential_in_10⁻⁶/K": 8.7}, "notes_on_the_results": {"notes": ["Thermal expansion, quasi-harmonic to first order, in the learned potential PET-OMat, which learned PBE. The potential itself relaxed the crystal, to 10.12 Å³ per atom, and every value here is for that structure, which DFT didn't relax. The phonons are on a dense mesh, with the crystal pulled and pushed a little. It leaves out electrons, spins, defects, melting and other changes of phase, and any anharmonicity beyond the modes' shift with strain. PET-OMat learned the oxides and fluorides of Mn with a Hubbard U. PET-OMat takes no spins as input, and learned mostly from parallel ones.", "At 300 K the mean linear coefficient is 8.7 × 10⁻⁶/K. The mean coefficient is 4.0 at 100 K, 7.1 at 200 K, 9.6 at 400 K, 10.1 at 500 K, 10.6 at 700 K, 11.0 at 1000 K and 11.1 at 1300 K, and averages 10.3 from 300 to 1000 K. The modes and the stiffness are kept as at 0 K, so a real crystal's coefficient usually rises further when hot.", "At 300 K the coefficient is the mean Grüneisen parameter, 1.43, times the heat capacity, 2.81 J/(K cm³), over three times the bulk modulus, 155.0 GPa by Reuss's bound, all at the volume that zero-point motion gives at 0 K. The first two multiply to the thermal pressure coefficient, by which the pressure rises at fixed volume: 4.03 MPa/K.", "The lowest third of the modes, at 189 cm⁻¹ on average and with 42% of their kinetic energy on Mn, have a Grüneisen parameter of 1.98, and add 5.3 × 10⁻⁶/K to the mean coefficient. For the middle third (391 cm⁻¹, 69% on O) those are 1.06 and 2.3, and for the highest (740 cm⁻¹, 71% on O) 0.88 and 1.0.", "Zero-point motion changes the static crystal's volume by +0.87%, and warming to 300 K by a further +0.46%. That takes the bulk modulus from the static crystal's 160.3 GPa to 152.2. The heat capacity at 300 K is 17.3 J/(K·mol of atoms) at constant volume, and 17.5 at constant pressure."]}, "run_times": {"this_calculation": ["The learned potential PET-OMat, relaxation (80 atoms): 16 s on 4 vCPUs (AMD EPYC).", "The learned potential PET-OMat, relaxation, and quasi-harmonic phonons in supercells (80-atom unit cell): 2.9 min on 16 vCPUs (AMD EPYC).", "Together these used 47 vCPU-minutes."]}}